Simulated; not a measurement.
{"formula": "Ni3N", "space_group": "P6_322", "property": "dilute substitutional solute", "of": {"solute": "Au"}, "method": {"name": "r²SCAN supercell, relaxed in a fixed cell and corrected for its strain", "program": "dft", "known_error": "In pure non-magnetic metals, plain r²SCAN missed 22 measured heats of solution by 0.13 eV on average and up to 0.5, 32 changes of volume by 0.6 Å³ and up to 3.8, with transition metals' the worst, and 18 bindings with a vacancy by 0.07 eV and up to 0.2, and all three heats at saturation were 0.3 to 0.7 eV too high; no compound was checked."}, "notes": ["One atom of Au took the place of one of Ni or N in a supercell of 96 atoms that repeats every 10.1 Å, and the atoms were relaxed in the fixed cell. Each of two unlike sites was calculated."], "structure": {"cell": {"a": 4.574, "c": 4.238}, "sites": [["Ni", "6g", 0.329, 0, 0], ["N", "2c", "1/3", "2/3", 0.25]], "relaxed_in": "r²SCAN", "starting_structure": "a calculated one from the Materials Project"}, "values": {"replaces": "Ni", "heat_of_solution_from_its_element_eV": 1.75, "chemical_potential_of_the_replaced_atom_for_that_heat_from_its_element_eV": 0.0, "heat_of_solution_at_saturation_eV": 1.97, "change_of_volume_Å3_per_solute_atom": 8.6}, "ground_state": {"method": "r²SCAN", "program": "dft", "energy_above_hull_meV_per_atom": 31, "magnetic_order": "none"}, "notes_on_the_results": {"notes": ["Its heat of solution on Ni is 1.75 eV, counted from fcc Au (space group Fm-3m). By these energies the host lies above a mixture of other phases, and so can't grow in equilibrium. The conditions that those would set stand in for its growth, with a chemical potential, counted from the element at 0 K, of 0.00 eV for Ni. Those conditions are richer in its gas than 1 bar at 1000 K, so that limit isn't kept here. The heat would be 4.27 eV on N. At saturation the heat on Ni is 1.97 eV, with chemical potentials, counted from the elements at 0 K, of −0.22 eV for Au and 0.00 eV for Ni, in equilibrium with elemental Ni and solid Ni₃AuN (structure by analogy). That heat depends on how stable solid Ni₃AuN really is, for which only a predicted structure was used. The higher the heat at saturation, the less dissolves. The host lies 27 meV per atom above its competing phases of other formulas, and is taken as level with them for the chemical potentials, which is a convention: setting them by the host and some of those phases could move a heat by many times that much.", "With the Au on Ni, relaxing moves the nearest atoms: 2 N by 0.25 Å outwards. The Au ends 0.31 Å off the site, and as nearest neighbours has 2 N at 2.26 Å and 8 Ni at 2.50 to 2.71 Å. By the cell's stress and the host's bulk modulus, each atom of Au would swell the crystal by 8.6 Å³, or 89% of a mean atom's volume. For the fixed cell's strain, 0.04 eV has been taken off its energy there. For a large misfit, larger cells changed the heats by up to 0.2 eV in our three tests, and may change them by more. This state has no moments, and no run started with one on the solute.", "On N the Au would change the volume by +20.0 Å³, and has 6 Ni at 2.35 Å.", "No site between the atoms was calculated. Each cell was relaxed again after the Au had been pushed 0.3 Å off its place, so that no symmetry could hold it. That gained no more than 0.02 eV. A lower form may still have been missed. Zero-point motion and the entropy of vibrations are left out."]}, "run_times": {"this_property": ["Choice of a supercell: 2 s on 16 vCPUs (Intel Xeon).", "r²SCAN single point (8 atoms, 2,112 k-points): 45 s on 16 vCPUs (AMD EPYC).", "r²SCAN single point, 6 runs: from 31 s (8 atoms, 2,112 k-points) to 12 min (96 atoms, 176 k-points) on 16 vCPUs (AMD EPYC), summing to 25 min.", "r²SCAN relaxation in a fixed cell, 6 runs (96 atoms, 3×3×3 k-mesh): from 2.1 min (7 steps) to 4.4 min (5 steps) on 16 vCPUs (AMD EPYC), summing to 21 min.", "Together these used 13 vCPU-hours.", "Its runs, timed or not, include those on the perfect crystal, but not any shared ones behind its elements' energies and its competing phases."]}}